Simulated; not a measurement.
{"formula": "Au4Zn2In", "space_group": "Cmcm", "property": "Mössbauer parameters", "of": {"nucleus": "197Au"}, "method": {"name": "r²SCAN", "program": "dft", "known_error": "Those of linear gold(I) were 11 to 38% too small, and those of square-planar gold(III) up to 1.9 mm/s off, most of all where the measured one is near zero."}, "notes": ["Spin–orbit coupling is left out, which can move the gradients at and beside Au and In. In our tests it moved some heavy elements' by next to nothing, and Bi's in Bi₂Se₃ by over half.", "The line was fitted to shifts from −1.47 to +2.45 mm/s, so one outside that range may be further off."], "values": {"sites": {"Au1": {"isomer_shift_mm_per_s": null, "quadrupole_splitting_mm_per_s": -2.62, "Vzz_1e21_V_per_m2": -24.3, "asymmetry": 0.31, "Vzz_axis": "towards a neighbouring Au"}, "Au2": {"isomer_shift_mm_per_s": null, "quadrupole_splitting_mm_per_s": 1.24, "Vzz_1e21_V_per_m2": 11.7, "asymmetry": 0.05, "Vzz_axis": "along a"}, "Au3": {"isomer_shift_mm_per_s": null, "quadrupole_splitting_mm_per_s": -1.76, "Vzz_1e21_V_per_m2": -16.3, "asymmetry": 0.33, "Vzz_axis": "towards a neighbouring Au"}}}, "structure": {"cell": {"a": 4.922, "b": 7.476, "c": 13.551}, "sites": [["Au", "4a", 0, 0, 0], ["Au", "4c", 0, 0.4005, 0.25], ["Au", "8f", 0, 0.2872, 0.6291], ["Zn", "8f", 0, 0.3522, 0.0601], ["In", "4c", 0, 0.0441, 0.25]], "relaxed_in": "r²SCAN", "starting_structure": "a calculated one from the Alexandria database"}, "ground_state": {"method": "r²SCAN", "program": "dft", "energy_above_hull_meV_per_atom": 78, "magnetic_order": "none"}, "notes_on_the_results": {"notes": ["The parameters are for atoms at rest. Velocities are for the γ ray of 77.3 keV. The splitting has the sign of eQVzz, for the ground level's tabulated quadrupole moment Q of +547 mb (Stone, IAEA, INDC(NDS)-0833, 2021). A site's number counts its element's sites in the structure's order.", "At Au1 the isomer shift comes out as +2.48 mm/s.", "At Au2 the isomer shift comes out as +3.36 mm/s.", "At Au3 the isomer shift comes out as +1.68 mm/s.", "By Löwdin's projections in the DFT code, Au1's d orbitals hold 9.78 electrons, and dxy + dx²−y² − (dxz + dyz)/2 − dz² is +0.05, with z along the axis of Vzz; Au2's d orbitals hold 9.68 electrons, and dxy + dx²−y² − (dxz + dyz)/2 − dz² is +0.01, with z along the axis of Vzz; Au3's d orbitals hold 9.75 electrons, and dxy + dx²−y² − (dxz + dyz)/2 − dz² is +0.03, with z along the axis of Vzz. These counts move charge from anions to cations, so they compare only between sites with like neighbours, and to about 0.03 electron. A positive imbalance makes Vzz more positive, but uneven p orbitals, which aren't counted, often outweigh it.", "The isomer shift is against a source in Pt, from the density at the nucleus by a straight line that is fitted to the measured shifts of 12 sites. It misses those by nearly a fifth of their range, so the shift isn't given as a value."]}, "run_times": {"this_property": ["r²SCAN single point with electric field gradients (14 atoms, 784 k-points): 5.1 min on 4 vCPUs (Intel Xeon).", "r²SCAN single point with electric field gradients on a coarser k-mesh as a check (14 atoms, 384 k-points): 34 s on 4 vCPUs (Intel Xeon).", "r²SCAN single point (14 atoms, 384 k-points): 38 s on 16 vCPUs (Intel Xeon).", "Together these used 33 vCPU-minutes."]}}